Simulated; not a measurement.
{"formula": "HfTi3N2", "space_group": "P-3m1", "property": "Bader charges", "method": {"name": "r²SCAN, with Bader's analysis of the density", "program": "our DFT code", "known_error": "In our tests on over 100 crystals, our DFT code's and VASP's mean charges of an element differed by 0.01 e in the median, and by about 0.3 e at most, in perchlorates, where our DFT code's match a calculation with all the electrons."}, "notes": ["A Bader charge is not an oxidation state: in a salt it's usually smaller, and in an alloy it also counts how the atoms share the space.", "Our own script averages the atoms' charges, and gives any maximum of the density on a bond between two like atoms of a non-metal or metalloid to those atoms.", "Electrons between the atoms, as in an electride, count as an atom's unless the density has a maximum there.", "The values leave out spin–orbit coupling."], "caution": "The crystal's structure or ground state is in some doubt; see the notes after the results.", "values": {"mean_charges_e": {"Hf": 0.54, "Ti": 1.09, "N": -1.91}, "mean_basin_volumes_Å3": {"Hf": 19.3, "Ti": 12.2, "N": 11.5}}, "structure": {"cell": {"a": 6.104, "c": 4.901}, "sites": [["Hf", "2d", "1/3", "2/3", 0.2736], ["Ti", "6i", 0.1659, 0.8341, 0.7667], ["N", "1a", 0, 0, 0], ["N", "3e", 0.5, 0, 0]], "relaxed_in": "r²SCAN", "starting_structure": "a calculated one from the Alexandria database"}, "ground_state": {"method": "r²SCAN", "program": "our DFT code", "energy_above_hull_meV_per_atom": 40, "magnetic_order": "none"}, "notes_on_the_results": {"notes": ["The remaining notes are on the crystal's structure and ground state.", "Another structure of this formula, one from OQMD in space group Amm2, lies 11 meV per atom below the crystal."]}, "run_times": {"this_property": ["Our DFT code, r²SCAN single point with Bader charges (12 atoms, 640 k-points, spin-polarised): 59 s on 16 vCPUs (AMD EPYC)."]}}